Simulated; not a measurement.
{"formula": "Si(NH2)2F2", "space_group": "C2/m", "property": "orbital make-up of the electronic states", "method": {"name": "r²SCAN+rVV10, with Löwdin's projections of the states", "program": "our DFT code", "known_error": "In our tests on 61 crystals, our DFT code and VASP agreed within 0.05 eV on a centre and 1 point on a share nine times in ten, but another choice of orbitals often changes a share by 10 to 60% of itself, and typically moves a centre by 0.1 eV, or by 0.3 for an early metal's d and 0.7 for a metal's p."}, "notes": ["Our DFT code projects the states on free atoms' orbitals, made orthogonal by Löwdin's method, and our own script averages over energy, so counts and shares are approximate.", "A shell's centre is the mean energy of the middle 80% of its filled states, over all its element's atoms, and its marks are the means around their 10% and 90% points. Its count includes its share of the bonds, so a formally empty shell has one too.", "What a shell has below the lowest energy that is counted, as in the 2s bands of N, O and F, is left out, so its count can be short.", "Energies are from the valence-band top, and states are counted down to −12 eV. A shell may have gaps between its marks, so its centre is a mean and needn't be a level. Weight in a distant band can pull a mark far out, and the centre too.", "The shares of the highest filled and the lowest empty state are means over any states that are degenerate with them. Those within 0.3 eV can differ, since a flatter band nearby can outweigh that state.", "The remaining notes are on the crystal's structure and ground state.", "The gap in r²SCAN+rVV10 is typically 20 to 30% too narrow, by our tests."], "caution": "Some of these results are doubtful; see the notes after them.", "values": {"filled_shells": {"Si 3p": {"electrons_per_atom": 1.0, "centre_eV": -4.68, "lower_mark_eV": -6.7, "upper_mark_eV": -1.6}, "N 2p": {"electrons_per_atom": 4.4, "centre_eV": -4.08, "lower_mark_eV": -7.2, "upper_mark_eV": -0.9}, "H 1s": {"electrons_per_atom": 0.4, "centre_eV": -5.73, "lower_mark_eV": -7.4, "upper_mark_eV": -2.7}, "F 2p": {"electrons_per_atom": 5.7, "centre_eV": -3.57, "lower_mark_eV": -6.3, "upper_mark_eV": -2.1}}, "shares_within_0.3_eV_of_the_valence_band_top_percent": {"N 2p": 95, "F 2p": 1, "Si 3p": 1, "the rest": 3}, "shares_within_0.3_eV_of_the_conduction_band_bottom_percent": {"H 1s": 45, "Si 3p": 2, "N 2p": 1, "F 2p": 1, "the rest": 51}, "shares_of_the_highest_filled_state_percent": {"N 2p": 97, "the rest": 3}, "shares_of_the_lowest_empty_state_percent": {"H 1s": 46, "N 2p": 1, "the rest": 53}}, "structure": {"cell": {"a": 10.153, "b": 2.832, "c": 4.842, "beta": 106.04}, "sites": [["Si", "2a", 0, 0, 0], ["N", "4i", 0.3983, 0, 0.785], ["H", "4i", 0.2988, 0, 0.7913], ["H", "4i", 0.3987, 0, 0.5751], ["F", "4i", 0.1059, 0, 0.7838]], "relaxed_in": "r²SCAN+rVV10", "starting_structure": "a calculated one from the Open Quantum Materials Database"}, "ground_state": {"method": "r²SCAN+rVV10", "program": "our DFT code", "energy_above_hull_meV_per_atom": 0, "magnetic_order": "none"}, "notes_on_the_results": {"notes": ["The rest of the states lies in shells that aren't named, such as most elements' outer s, or in no orbital, as between the atoms. At the conduction-band bottom it is so large that the named shells are a poor description."]}, "run_times": {"this_property": ["Our DFT code, r²SCAN+rVV10 single point with density of states (9 atoms, 486 k-points, 4,800-point k-mesh for the density of states): 21 s on 16 vCPUs (Intel Xeon)."]}}